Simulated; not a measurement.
{"material": "amorphous SiO₂/largely crystalline HfO₂ with an oxide layer of 50% Ba and 50% Dy", "family": "dipole layers between amorphous silica and largely crystalline hafnia", "design": {"dopant": "Dy", "codopant": "Ba", "share": 50}, "added_cations_1e14_per_cm2": {"Ba": 3.63, "Dy": 3.63}, "method": "Learned potentials made this structure. NEP89 quenched the two films, and PET-MAD relaxed them, and then, with every mass set to 25 u, melted the middle of the stack at 5000 K, held it at 3200 K for 4.5 ps, cooled it to 1400 K in 9 ps and then to 100 K, and relaxed it. r²SCAN in our DFT code at 500 eV (PAW, Γ point, dipole correction) then relaxed it for up to 12 steps, towards 0.12 eV/Å. Atoms tagged 0 stayed where the potentials put them, and those tagged 2 moved as one body. The undoped stacks' and crystalline oxides' values were calculated beforehand in our DFT code, with the same PAW files. A threshold shift is the vacuum step of a blank, which is the same stack with a layer of HfO₂, less this stack's. The learned potential is poor for open 4f shells, so it melted Y in place of Dy, and only the DFT relaxation tells the two apart. There Dy is trivalent, with its 4f electrons held in the core, so their levels are left out of the gap.", "check_against_measurements": "This method missed its check: for six elements, differences between mean shifts were 0.32 V off, where 0.25 was allowed and predicting no change gives 0.44. That supports a large change's direction, and not its size. The other quantities are unchecked. No measured shift was compared for Ba. Measured with Dy alone, in other stacks: about −0.25 V from a 1 nm cap, of which an unknown share reached the interface (Van Elshocht et al., Journal of Vacuum Science and Technology B 27, 209, 2009).", "limits": "There is no silicon channel, gate metal or fixed charge, and the layer was put at the interface by hand. The potentials have no explicit long-range electrostatics. PET-MAD's energies favour large dipoles more than r²SCAN's do, so it probably exaggerates differences between layers. The slab's free faces can set its gap. The melt's height is fixed by an assumed volume for each oxide, which the added thickness mostly repeats.", "note": "This is one small glass. Its step scatters from glass to glass by 0.6 to 1.2 V, depending on the layer, so only the mean of many is a prediction. A state's shares are as our DFT code divides it among the atoms, and another division would give other shares.", "caution": "Some of these results are doubtful; see the notes after them.", "zero_of_the_shifts": "The blank only adds HfO₂ to HfO₂, which should shift nothing, yet its vacuum step lies 0.26 ± 0.05 V from that of the stack with no layer, for an unknown cause. So the zero of these shifts is unsure by about that much, and those from the blank were mostly more negative than the measured ones.", "threshold_shift_of_all_cells_V": {"mean": -0.98, "standard_error": 0.08, "cells": 128, "mean_from_the_stack_with_no_layer": -0.715}, "r2SCAN": {"vacuum_step_hafnia_less_silica_eV": -0.684, "slab_gap_eV": 3.753, "highest_filled_state_shares": {"O": 0.95, "Si": 0.0, "Hf": 0.05, "Ba": 0.0, "Dy": 0.0}, "lowest_empty_state_shares": {"O": 0.64, "Si": 0.09, "Hf": 0.13, "Ba": 0.05, "Dy": 0.09}, "threshold_shift_V": -0.909, "largest_force_left_eV_per_angstrom": 0.052, "dopants": {"Ba": {"effective_coordination_number": 5.78, "oxygen_bond_angstrom": 2.7, "share_of_its_oxygens_on_Si": 0.78, "share_of_its_oxygens_on_Hf": 0.3}, "Dy": {"effective_coordination_number": 4.84, "oxygen_bond_angstrom": 2.247, "share_of_its_oxygens_on_Si": 0.38, "share_of_its_oxygens_on_Hf": 0.62}}, "Si_O_Si_bridges": 41, "oxygens_on_one_Si": 14, "O_O_bonds": 0}, "structure_from_the_learned_potentials": {"cell_angstrom": [10.5, 10.5, 29.0], "elements": "O O O Si O Si O Si O O O Si Si O Si O Si O O Si O O O Si Si O O O Si Si O Si O Si O Si O Si O Si O O Si O Si O O O O Si O O O O O O O O O O Si O Si O Si O O O O O Si O O O O O Hf O Hf Hf Hf Hf O O O O Hf O O Hf O O Hf O O Hf O O Hf O O O Hf O O O O Hf O Hf Hf O O O Hf O Hf O Hf O Hf O O Hf O O O O O O O O O O Hf Hf O Hf O Hf O O Hf O Ba Dy O Ba O O O Dy O Dy Ba O Ba O Dy O O O", "tags": "000101100101110000010110110111000110101010011011010010101100001101010001111121112211212122222212221121112121221222111212111222212112112122122112111111111111111111", "positions_angstrom": [[5.747, 2.725, 7.406], [1.735, 3.892, 5.438], [0.318, 4.396, 7.584], [6.335, 3.016, 8.848], [6.294, 5.914, 7.266], [3.548, 3.298, 10.23], [0.271, 4.026, 10.208], [0.259, 4.372, 5.957], [9.318, 0.576, 5.176], [0.461, 3.875, 14.445], [5.131, 6.697, 5.171], [9.88, 8.393, 11.158], [1.082, 4.74, 9.04], [5.519, 3.466, 13.642], [8.843, 1.992, 5.836], [10.344, 5.91, 5.554], [7.461, 5.685, 8.368], [9.013, 8.357, 5.816], [1.593, 8.544, 7.54], [6.903, 9.084, 10.791], [6.5, 4.325, 5.216], [5.722, 8.955, 9.589], [8.226, 10.203, 14.045], [5.953, 2.95, 5.817], [1.566, 7.962, 9.064], [2.688, 4.341, 9.301], [3.918, 0.04, 8.403], [2.893, 2.603, 14.115], [2.05, 3.905, 14.824], [4.315, 8.981, 8.748], [9.634, 3.344, 5.346], [9.035, 6.769, 6.018], [1.346, 0.962, 8.208], [3.991, 3.695, 13.328], [8.473, 2.232, 11.818], [6.416, 5.857, 5.637], [0.524, 8.751, 10.01], [2.049, 9.017, 6.058], [7.098, 1.75, 9.427], [10.226, 0.905, 8.239], [7.059, 6.27, 9.802], [4.352, 7.884, 7.509], [3.193, 3.701, 6.166], [1.232, 6.389, 9.065], [9.442, 3.892, 15.177], [0.735, 9.336, 5.2], [3.11, 8.278, 9.668], [8.29, 4.425, 14.13], [9.304, 1.963, 7.405], [8.14, 1.281, 10.559], [8.743, 6.346, 7.591], [9.842, 10.011, 7.512], [9.037, 2.338, 15.426], [4.4, 3.028, 5.253], [10.035, 6.982, 11.813], [3.531, 5.275, 6.647], [5.131, 3.544, 9.796], [3.634, 3.991, 11.767], [7.236, 1.981, 5.501], [2.794, 10.474, 6.165], [9.833, 9.723, 5.912], [7.792, 6.409, 5.063], [9.799, 9.78, 13.922], [10.13, 9.575, 12.311], [3.943, 6.858, 6.273], [9.593, 0.947, 9.782], [7.516, 4.09, 8.686], [7.209, 0.125, 11.23], [2.828, 7.73, 5.46], [3.059, 2.506, 7.288], [2.815, 0.906, 7.518], [6.238, 8.395, 12.079], [9.565, 10.212, 17.153], [10.113, 8.583, 14.984], [0.362, 2.652, 17.677], [4.18, 8.04, 18.25], [0.48, 5.638, 23.507], [0.727, 4.935, 19.055], [5.49, 4.108, 18.389], [9.368, 3.892, 18.491], [2.232, 8.302, 22.402], [7.479, 5.639, 23.507], [9.262, 8.018, 20.324], [9.245, 4.792, 16.497], [7.481, 6.891, 21.923], [5.655, 0.34, 20.238], [9.23, 8.302, 22.405], [3.564, 5.23, 18.637], [7.478, 4.167, 22.119], [5.727, 3.051, 22.409], [0.479, 9.417, 22.119], [9.228, 4.491, 23.934], [7.481, 0.386, 23.513], [7.478, 1.64, 21.931], [7.701, 7.51, 15.603], [0.48, 0.385, 23.513], [5.734, 9.739, 23.934], [2.23, 4.489, 23.937], [2.162, 3.676, 18.398], [2.47, 2.896, 20.199], [7.482, 9.42, 22.116], [5.765, 8.143, 20.281], [7.519, 7.004, 19.812], [7.376, 3.276, 18.264], [5.725, 1.683, 23.886], [9.067, 2.792, 20.164], [2.228, 6.931, 23.875], [0.295, 6.802, 19.738], [5.73, 6.934, 23.877], [3.978, 5.638, 23.505], [6.992, 5.715, 15.192], [3.976, 4.165, 22.117], [9.228, 9.737, 23.937], [9.231, 1.681, 23.886], [0.106, 1.076, 16.323], [0.341, 7.77, 17.932], [5.918, 9.586, 18.703], [2.227, 1.679, 23.888], [9.229, 8.338, 16.806], [5.727, 4.493, 23.931], [3.898, 1.381, 19.811], [8.904, 5.704, 19.247], [1.911, 0.346, 16.648], [2.228, 3.048, 22.412], [0.479, 6.89, 21.922], [3.98, 6.891, 21.922], [2.232, 9.736, 23.932], [2.276, 4.16, 16.357], [9.232, 6.932, 23.879], [2.466, 0.083, 19.885], [5.81, 5.07, 16.625], [0.479, 1.638, 21.93], [5.93, 5.685, 19.585], [5.791, 0.668, 14.555], [9.228, 3.05, 22.411], [4.119, 6.8, 19.779], [3.977, 1.64, 21.93], [5.732, 8.302, 22.403], [7.333, 0.426, 18.37], [3.982, 0.386, 23.512], [3.984, 9.418, 22.119], [4.024, 2.684, 18.057], [7.295, 1.759, 19.792], [0.48, 4.165, 22.12], [0.889, 1.674, 11.752], [7.361, 1.848, 13.841], [5.683, 6.562, 14.1], [4.884, 6.423, 11.087], [3.057, 4.95, 14.009], [8.413, 8.606, 10.413], [4.371, 9.038, 15.348], [2.313, 9.337, 18.308], [5.646, 2.925, 20.201], [4.018, 0.57, 15.799], [8.783, 4.98, 11.406], [2.981, 1.857, 10.422], [3.671, 6.711, 15.958], [7.507, 8.179, 18.17], [6.288, 8.915, 14.255], [4.376, 0.103, 17.923], [0.239, 0.571, 14.319], [2.177, 7.622, 20.072]]}, "structure_after_r2SCAN": {"cell_angstrom": [10.5, 10.5, 29.0], "elements": "O O O Si O Si O Si O O O Si Si O Si O Si O O Si O O O Si Si O O O Si Si O Si O Si O Si O Si O Si O O Si O Si O O O O Si O O O O O O O O O O Si O Si O Si O O O O O Si O O O O O Hf O Hf Hf Hf Hf O O O O Hf O O Hf O O Hf O O Hf O O Hf O O O Hf O O O O Hf O Hf Hf O O O Hf O Hf O Hf O Hf O O Hf O O O O O O O O O O Hf Hf O Hf O Hf O O Hf O Ba Dy O Ba O O O Dy O Dy Ba O Ba O Dy O O O", "tags": "000101100101110000010110110111000110101010011011010010101100001101010001111121112211212122222212221121112121221222111212111222212112112122122112111111111111111111", "positions_angstrom": [[5.747, 2.725, 7.406], [1.735, 3.892, 5.438], [0.318, 4.396, 7.584], [6.342, 3.013, 8.841], [6.294, 5.914, 7.266], [3.545, 3.292, 10.148], [0.333, 4.026, 10.2], [0.259, 4.372, 5.957], [9.318, 0.576, 5.176], [0.291, 4.01, 14.174], [5.131, 6.697, 5.171], [9.877, 8.429, 11.066], [1.112, 4.747, 9.015], [5.396, 3.603, 13.595], [8.843, 1.992, 5.836], [10.344, 5.91, 5.554], [7.461, 5.685, 8.368], [9.013, 8.357, 5.816], [1.593, 8.544, 7.54], [6.946, 9.05, 10.662], [6.5, 4.325, 5.216], [5.759, 8.964, 9.487], [8.098, 10.324, 13.915], [5.953, 2.95, 5.817], [1.591, 7.966, 9.058], [2.715, 4.345, 9.206], [3.918, 0.04, 8.403], [2.752, 2.723, 14.008], [1.866, 4.062, 14.607], [4.323, 8.988, 8.725], [9.634, 3.344, 5.346], [9.035, 6.769, 6.018], [1.346, 0.962, 8.208], [3.875, 3.788, 13.229], [8.396, 2.275, 11.735], [6.416, 5.857, 5.637], [0.561, 8.791, 9.972], [2.049, 9.017, 6.058], [7.089, 1.718, 9.363], [10.226, 0.905, 8.239], [7.051, 6.276, 9.791], [4.352, 7.884, 7.509], [3.193, 3.701, 6.166], [1.244, 6.396, 9.06], [9.287, 4.035, 14.944], [0.735, 9.336, 5.2], [3.131, 8.284, 9.661], [8.12, 4.518, 13.892], [9.304, 1.963, 7.405], [8.126, 1.275, 10.507], [8.743, 6.346, 7.591], [9.842, 10.011, 7.512], [8.906, 2.485, 15.237], [4.4, 3.028, 5.253], [10.065, 7.045, 11.767], [3.531, 5.275, 6.647], [5.143, 3.54, 9.786], [3.562, 4.001, 11.659], [7.236, 1.981, 5.501], [2.794, 10.474, 6.165], [9.833, 9.723, 5.912], [7.792, 6.409, 5.063], [9.66, 9.89, 13.757], [10.014, 9.668, 12.162], [3.943, 6.858, 6.273], [9.593, 0.956, 9.765], [7.516, 4.09, 8.686], [7.25, 0.076, 11.142], [2.828, 7.73, 5.46], [3.059, 2.506, 7.288], [2.815, 0.906, 7.518], [6.283, 8.367, 11.946], [9.426, 10.311, 16.93], [9.978, 8.667, 14.771], [0.202, 2.806, 17.427], [4.019, 8.191, 17.952], [0.31, 5.779, 23.197], [0.548, 5.071, 18.831], [5.31, 4.26, 18.114], [9.198, 4.057, 18.219], [2.061, 8.444, 22.092], [7.309, 5.78, 23.197], [9.09, 8.172, 20.012], [9.104, 4.974, 16.229], [7.311, 7.032, 21.614], [5.506, 0.486, 19.933], [9.059, 8.443, 22.095], [3.387, 5.385, 18.369], [7.308, 4.308, 21.81], [5.557, 3.192, 22.099], [0.309, 9.558, 21.81], [9.058, 4.632, 23.624], [7.311, 0.528, 23.203], [7.307, 1.782, 21.622], [7.529, 7.613, 15.33], [0.31, 0.527, 23.204], [5.564, 9.88, 23.625], [2.06, 4.63, 23.627], [1.983, 3.837, 18.146], [2.304, 3.022, 19.911], [7.312, 9.561, 21.806], [5.599, 8.298, 19.973], [7.348, 7.162, 19.512], [7.206, 3.431, 17.959], [5.554, 1.824, 23.576], [8.89, 2.949, 19.866], [2.058, 7.072, 23.565], [0.128, 6.95, 19.457], [5.559, 7.075, 23.567], [3.808, 5.78, 23.195], [6.805, 5.827, 14.924], [3.806, 4.307, 21.807], [9.057, 9.879, 23.628], [9.061, 1.822, 23.576], [-0.053, 1.202, 16.131], [0.209, 7.883, 17.641], [5.746, 9.742, 18.399], [2.057, 1.82, 23.578], [9.071, 8.437, 16.574], [5.557, 4.634, 23.621], [3.731, 1.519, 19.506], [8.73, 5.883, 18.905], [1.754, 0.493, 16.396], [2.057, 3.19, 22.102], [0.309, 7.031, 21.612], [3.81, 7.032, 21.612], [2.062, 9.878, 23.623], [2.034, 4.408, 16.123], [9.062, 7.073, 23.569], [2.316, 0.214, 19.587], [5.632, 5.25, 16.375], [0.309, 1.78, 21.62], [5.758, 5.841, 19.288], [5.641, 0.766, 14.298], [9.057, 3.192, 22.101], [3.956, 6.958, 19.487], [3.806, 1.781, 21.62], [5.562, 8.444, 22.093], [7.13, 0.606, 18.015], [3.812, 0.527, 23.203], [3.814, 9.56, 21.809], [3.834, 2.842, 17.749], [7.126, 1.909, 19.473], [0.309, 4.307, 21.81], [0.878, 1.716, 11.675], [7.248, 1.959, 13.712], [5.48, 6.658, 13.843], [4.838, 6.439, 11.097], [2.904, 5.065, 13.787], [8.445, 8.579, 10.251], [4.191, 9.17, 15.076], [2.145, 9.462, 18.01], [5.473, 3.07, 19.89], [3.852, 0.699, 15.531], [8.826, 5.03, 11.328], [2.991, 1.847, 10.324], [3.491, 6.843, 15.724], [7.327, 8.343, 17.87], [6.155, 9.039, 14.054], [4.196, 0.254, 17.633], [0.095, 0.685, 14.135], [2.015, 7.778, 19.772]]}, "notes_on_the_results": {"known_limit": "Where our DFT code holds a lanthanide's 4f shell in the core, it uses pslibrary's PAW files with an added f projector. That projector was set by agreement with VASP, so a repeat in VASP isn't wholly independent. "}, "run_times": ["melt and quench of 2 cells with the learned potential PET-MAD, 64 runs (162 atoms): 2,044 to 5,319 s each on 4 vCPUs (AMD EPYC, Intel Xeon).", "r²SCAN relaxation in our DFT code, 128 runs (162 atoms): 120 to 1,355 s each on 16 vCPUs (AMD EPYC, Intel Xeon).", "HSE06 single point in our DFT code, 4 runs (162 atoms): 487 to 841 s each on 16 vCPUs (AMD EPYC)."]}